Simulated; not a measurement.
{"formula": "PtSe2O5", "space_group": "C2/c", "property": "refractive index and optical absorption", "method": {"name": "r²SCAN+rVV10 by independent particles, moved to HSE06's gap, without excitons, local fields, phonons or spin–orbit coupling", "program": "dft", "known_error": "In our tests on 54 crystals with direct gaps over 1.2 eV, it missed the refractive index measured below the gap by 3% on average, while Abbe numbers were about a quarter too high, and absorption near the edge was often only half the measured."}, "notes": ["Local fields would lower the index and the absorption most for light polarised perpendicular to its chains. If p, d or f levels of Pt form a band edge, spin–orbit coupling mixes them, which can brighten a weak or forbidden transition, though not one that parity forbids, and can shrink the spread between polarisations.", "The onsets share the error of HSE06's gap. We have no test on such crystals, and in our tests on nine compounds of Pd, Pt or Ir without moments, none an oxide, fluoride or chloride, HSE06 missed the measured gap by 0.3 eV on average, either way.", "Coordinates of k are in the reciprocal axes of the conventional cell.", "The remaining notes are on the crystal's structure and ground state.", "In our tests on compounds of Rh, Ir, Pd, Pt or Au with oxygen or a halogen, the gap in r²SCAN+rVV10 was typically 30 to 50% narrower than HSE06's, which may itself be too wide."], "caution": "Some of these results are doubtful; see the notes after them.", "values": {"refractive_index_at_long_wavelengths": 2.13, "electronic_permittivity": 4.54, "refractive_index_at_589_nm": 2.21, "refractive_index_at_589_nm_by_polarisation": {"nearly perpendicular to the bc plane": 2.13, "along b": 2.17, "at 5° from c": 2.31}, "birefringence_at_long_wavelengths": 0.139, "birefringence_at_589_nm": 0.18, "abbe_number": null, "onset_of_direct_absorption_at_1_per_μm_eV": 3.07, "onset_above_band_gap_eV": 0.67, "onset_of_direct_absorption_at_10_per_μm_eV": 4.17, "direct_absorption_at_589_nm_per_μm": 0, "efficiency_of_an_ideal_solar_cell_0.5_μm_thick_by_direct_absorption_percent": 3.6}, "structure": {"cell": {"a": 12.019, "b": 5.821, "c": 6.812, "beta": 104.14}, "sites": [["Pt", "4a", 0, 0, 0], ["Se", "8f", 0.1394, 0.3964, 0.3081], ["O", "4e", 0, 0.5265, 0.25], ["O", "8f", 0.1289, 0.2248, 0.1044], ["O", "8f", 0.1284, 0.2261, 0.5058]], "relaxed_in": "r²SCAN+rVV10", "starting_structure": "a guess, made by putting other elements into another crystal's structure, and relaxing or resizing it with learned potentials"}, "ground_state": {"method": "r²SCAN+rVV10", "program": "dft", "energy_above_hull_meV_per_atom": 68, "magnetic_order": "none"}, "notes_on_the_results": {"notes": ["Every transition is moved up by 1.20 eV, which makes the least direct gap 2.40 eV, as in HSE06. That is also its band gap.", "The transition across r²SCAN+rVV10's least direct gap, at a point near k = (0, 0.49, 0), is forbidden or nearly so: its Kane energy 2|p|²/m is under 0.01 eV. The first transition at that point whose mean Kane energy is 1 eV or more lies 2.76 eV higher.", "Direct absorption that is under 1 per μm, but can still matter in a thick piece, begins at the least direct gap of 2.40 eV.", "Some polarisation reaches 1 per μm at 3.04 eV, and at 3.28 eV all of them do, a spread of 0.24 eV.", "Up to 9 eV, the mean ε₂, smoothed, has peaks of 0.58 at 3.2 eV, 2.2 at 4.4 eV and 7.0 at 6.5 eV.", "The mean index rises by 0.0691 from 656 to 486 nm, for an Abbe number of 17.5, which doesn't count, since the crystal absorbs at or near those wavelengths.", "Sunlight (AM1.5G) offers 7.5 mA/cm² above the band gap of 2.40 eV, of which a film 500 nm thick on a mirror, with no reflection at its front, absorbs 1.9. With only the radiative loss of a perfect absorber with that gap, a film's efficiency would be 3.6%.", "Spin–orbit coupling, which is left out, narrows the least direct gap by 0.07 eV, and may move the onsets by as much."]}, "run_times": {"this_property": ["HSE06 single point with band energies (16 atoms, 75 k-points, bands at 6 k-points): 3.1 min on 16 vCPUs (AMD EPYC).", "r²SCAN+rVV10 single point with independent-particle optics, 2 runs (16 atoms, 90 k-points): 47 s (1 k-point for the optics, 32 empty bands) and 15 min (60 empty bands) on 4 vCPUs (AMD EPYC).", "Together these used 1.9 vCPU-hours."]}}